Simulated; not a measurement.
{"material": "amorphous SiO₂/largely crystalline HfO₂ with an oxide layer of 75% Ac and 25% Y", "family": "dipole layers between amorphous silica and largely crystalline hafnia", "design": {"dopant": "Y", "codopant": "Ac", "share": 75}, "added_cations_1e14_per_cm2": {"Ac": 5.44, "Y": 1.81}, "method": "Learned potentials made this structure. NEP89 quenched the two films, and PET-MAD relaxed them, and then, with every mass set to 25 u, melted the middle of the stack at 5000 K, held it at 3200 K for 4.5 ps, cooled it to 1400 K in 9 ps and then to 100 K, and relaxed it. r²SCAN at 500 eV (PAW, Γ point, dipole correction) then relaxed it for up to 12 steps, towards 0.12 eV/Å. Atoms tagged 0 stayed where the potentials put them, and those tagged 2 moved as one body. The undoped stacks' and crystalline oxides' values were calculated beforehand in the DFT code, with the same PAW files. A threshold shift is the vacuum step of a blank, which is the same stack with a layer of HfO₂, less this stack's.", "check_against_measurements": "This method missed its check: for six elements, differences between mean shifts were 0.32 V off, where 0.25 was allowed and predicting no change gives 0.44. That supports a large change's direction, and not its size. The other quantities are unchecked. No measured shift was compared for Ac. Measured with Y alone, in other stacks: −0.14 V for 0.1 nm of its oxide, and −0.22 V for 0.7 nm (Zheng et al., IEEE Transactions on Electron Devices, 2022).", "limits": "There is no silicon channel, gate metal or fixed charge, and the layer was put at the interface by hand. The potentials have no explicit long-range electrostatics. PET-MAD's energies favour large dipoles more than r²SCAN's do, so it probably exaggerates differences between layers. The slab's free faces can set its gap. The melt's height is fixed by an assumed volume for each oxide, which the added thickness mostly repeats.", "note": "This is one small glass. Its step scatters from glass to glass by 0.6 to 1.2 V, depending on the layer, so only the mean of many is a prediction. A state's shares are as the DFT code divides it among the atoms, and another division would give other shares.", "zero_of_the_shifts": "The blank only adds HfO₂ to HfO₂, which should shift nothing, yet its vacuum step lies 0.26 ± 0.05 V from that of the stack with no layer, for an unknown cause. So the zero of these shifts is unsure by about that much, and those from the blank were mostly more negative than the measured ones.", "threshold_shift_of_all_cells_V": {"mean": -0.555, "standard_error": 0.07, "cells": 128, "mean_from_the_stack_with_no_layer": -0.291}, "r2SCAN": {"vacuum_step_hafnia_less_silica_eV": -1.23, "slab_gap_eV": 3.936, "highest_filled_state_shares": {"Si": 0.03, "O": 0.93, "Hf": 0.01, "Y": 0.01, "Ac": 0.02}, "lowest_empty_state_shares": {"Si": 0.0, "O": 0.4, "Hf": 0.59, "Y": 0.0, "Ac": 0.01}, "threshold_shift_V": -0.162, "largest_force_left_eV_per_angstrom": 0.253, "dopants": {"Ac": {"effective_coordination_number": 6.26, "oxygen_bond_angstrom": 2.542, "share_of_its_oxygens_on_Si": 0.5, "share_of_its_oxygens_on_Hf": 0.56}, "Y": {"effective_coordination_number": 4.83, "oxygen_bond_angstrom": 2.241, "share_of_its_oxygens_on_Si": 0.55, "share_of_its_oxygens_on_Hf": 0.45}}, "Si_O_Si_bridges": 38, "oxygens_on_one_Si": 19, "O_O_bonds": 0}, "structure_from_the_learned_potentials": {"cell_angstrom": [10.5, 10.5, 30.0], "elements": "Si O O O O O O O O O Si Si O Si O O O O O Si O O Si Si Si O O Si O O O O O Si Si Si Si O O O Si O Si O O Si O Si O O O O O O O Si Si O O Si O Si Si O O Si O O O O O Si Hf Hf O Hf Hf O O O Hf O Hf O O O O O O O O O O O Hf Hf O O O O O O O O O O O Hf O O O Hf O Hf Hf O Hf O O Hf O Hf Hf O O Hf O O Hf O O Hf Hf O Hf O O O Hf O Hf O O Hf Y O O O Ac Ac O Ac O O O Ac O O O Y O Ac O Ac", "tags": "01001000000011111010000110011010001111010101011010101011001001100001111011121212221222222221112211222112122112121211121212221112211121211112122111111111111111111111", "positions_angstrom": [[1.001, 0.464, 6.476], [9.002, 2.908, 19.136], [0.733, 9.462, 5.85], [10.414, 1.648, 6.135], [2.606, 4.372, 12.779], [9.079, 9.995, 8.814], [3.467, 5.588, 7.688], [7.79, 6.24, 5.488], [2.524, 7.428, 5.863], [0.857, 7.606, 7.801], [3.625, 1.691, 6.94], [9.263, 5.832, 6.071], [9.868, 4.275, 17.171], [4.627, 7.722, 13.882], [6.897, 1.248, 12.683], [10.455, 6.388, 10.078], [0.86, 8.878, 10.002], [1.061, 4.887, 8.038], [3.652, 2.086, 13.727], [0.24, 6.236, 8.431], [2.949, 3.075, 7.427], [9.174, 3.035, 8.168], [0.988, 7.881, 6.199], [9.515, 4.963, 11.019], [1.96, 9.107, 14.926], [4.939, 6.402, 5.54], [7.831, 2.153, 6.11], [2.173, 1.7, 14.369], [1.768, 6.947, 11.848], [4.55, 7.909, 7.62], [4.995, 1.624, 10.58], [6.599, 3.22, 8.168], [0.977, 0.293, 8.082], [2.572, 4.368, 8.301], [9.334, 2.764, 17.483], [0.143, 10.235, 9.353], [0.535, 7.698, 11.055], [7.237, 9.131, 10.711], [10.41, 6.859, 5.478], [5.401, 8.227, 12.509], [3.802, 6.824, 6.655], [7.533, 2.442, 10.452], [9.294, 2.764, 6.544], [8.314, 4.772, 9.928], [5.089, 1.95, 6.272], [5.695, 8.524, 10.952], [2.868, 4.156, 9.821], [7.906, 3.385, 9.145], [0.207, 0.807, 10.533], [3.947, 0.714, 8.173], [1.309, 6.123, 14.298], [9.305, 6.053, 7.695], [1.064, 1.541, 13.222], [6.349, 5.993, 7.65], [2.354, 0.231, 15.134], [6.282, 2.217, 11.518], [7.565, 9.588, 9.144], [6.233, 4.165, 5.713], [0.527, 9.106, 14.147], [6.339, 5.727, 6.043], [6.504, 0.295, 8.918], [4.978, 0.456, 9.434], [2.326, 5.94, 13.052], [2.498, 0.951, 6.028], [7.126, 8.416, 8.125], [6.422, 2.822, 6.581], [9.533, 4.225, 5.819], [9.884, 8.248, 12.005], [5.644, 7.226, 9.968], [0.046, 3.778, 11.033], [4.638, 9.599, 10.294], [5.906, 7.376, 8.355], [1.591, 6.626, 20.66], [5.156, 2.903, 20.435], [8.802, 0.457, 14.804], [8.699, 7.142, 24.093], [5.035, 8.854, 20.209], [1.695, 8.397, 22.508], [1.654, 8.481, 16.353], [1.698, 0.422, 22.703], [3.448, 9.809, 22.992], [5.197, 8.397, 22.51], [5.897, 3.94, 16.764], [10.451, 5.993, 24.516], [3.448, 3.186, 24.464], [8.698, 5.67, 22.707], [10.448, 8.432, 24.465], [5.196, 3.146, 22.507], [6.944, 3.185, 24.463], [6.947, 8.435, 24.468], [3.449, 0.746, 24.517], [7.148, 6.962, 20.431], [6.761, 1.766, 20.099], [6.583, 4.453, 20.831], [3.448, 4.558, 22.992], [10.448, 9.807, 22.995], [10.32, 7.402, 20.266], [6.219, 3.336, 14.821], [10.448, 3.184, 24.461], [6.947, 0.745, 24.522], [1.698, 3.147, 22.507], [0.471, 1.984, 20.469], [4.976, 10.321, 18.834], [3.448, 5.995, 24.519], [0.307, 4.806, 20.889], [8.697, 8.397, 22.51], [5.2, 0.421, 22.703], [1.685, 0.324, 20.415], [9.187, 5.664, 12.393], [5.197, 5.672, 22.704], [2.073, 3.168, 18.219], [6.947, 9.808, 22.997], [3.775, 7.11, 20.507], [1.699, 7.142, 24.09], [1.84, 3.561, 20.1], [3.243, 1.892, 20.204], [6.93, 7.654, 16.776], [8.697, 0.421, 22.708], [4.209, 4.518, 15.833], [5.198, 1.892, 24.091], [8.448, 7.947, 18.3], [8.698, 1.893, 24.092], [5.197, 7.142, 24.093], [6.946, 5.996, 24.517], [3.349, 9.751, 20.923], [6.631, 0.697, 18.241], [6.87, 9.596, 20.874], [10.448, 0.745, 24.518], [1.699, 1.894, 24.09], [5.493, 7.56, 18.592], [10.227, 10.069, 20.911], [5.361, 5.942, 19.913], [6.946, 4.558, 22.992], [6.961, 5.607, 17.235], [10.449, 4.558, 22.991], [6.982, 9.883, 16.756], [1.807, 5.613, 19.036], [5.386, 1.876, 17.095], [8.562, 8.58, 20.216], [1.7, 5.672, 22.7], [8.985, 1.434, 20.502], [3.444, 8.436, 24.462], [8.697, 3.147, 22.508], [4.526, 3.899, 13.797], [6.883, 1.222, 15.006], [3.275, 8.596, 14.088], [8.543, 7.679, 15.572], [8.54, 0.069, 19.079], [3.004, 1.17, 17.425], [1.778, 4.899, 16.623], [5.119, 4.159, 18.766], [9.541, 0.22, 12.656], [10.299, 1.548, 17.169], [3.563, 4.466, 20.887], [3.953, 6.238, 13.476], [2.011, 2.52, 11.127], [7.778, 2.435, 16.956], [5.598, 7.646, 15.148], [1.937, 2.728, 15.56], [9.823, 7.087, 13.931], [1.52, 10.256, 18.623], [9.886, 9.728, 16.793], [5.599, 3.546, 12.153], [8.817, 5.393, 19.313]]}, "structure_after_r2SCAN": {"cell_angstrom": [10.5, 10.5, 30.0], "elements": "Si O O O O O O O O O Si Si O Si O O O O O Si O O Si Si Si O O Si O O O O O Si Si Si Si O O O Si O Si O O Si O Si O O O O O O O Si Si O O Si O Si Si O O Si O O O O O Si Hf Hf O Hf Hf O O O Hf O Hf O O O O O O O O O O O Hf Hf O O O O O O O O O O O Hf O O O Hf O Hf Hf O Hf O O Hf O Hf Hf O O Hf O O Hf O O Hf Hf O Hf O O O Hf O Hf O O Hf Y O O O Ac Ac O Ac O O O Ac O O O Y O Ac O Ac", "tags": "01001000000011111010000110011010001111010101011010101011001001100001111011121212221222222221112211222112122112121211121212221112211121211112122111111111111111111111", "positions_angstrom": [[1.001, 0.464, 6.476], [8.751, 3.272, 18.956], [0.733, 9.462, 5.85], [10.414, 1.648, 6.135], [2.491, 4.504, 12.677], [9.079, 9.995, 8.814], [3.467, 5.588, 7.688], [7.79, 6.24, 5.488], [2.524, 7.428, 5.863], [0.857, 7.606, 7.801], [3.625, 1.691, 6.94], [9.263, 5.832, 6.071], [9.562, 4.541, 16.851], [4.425, 7.886, 13.787], [6.72, 1.335, 12.639], [10.39, 6.448, 10.044], [0.859, 8.934, 9.952], [1.061, 4.887, 8.038], [3.497, 2.194, 13.597], [0.24, 6.236, 8.431], [2.949, 3.075, 7.427], [9.174, 3.035, 8.168], [0.988, 7.881, 6.199], [9.437, 5.026, 10.979], [1.794, 9.232, 14.843], [4.939, 6.402, 5.54], [7.831, 2.153, 6.11], [2.025, 1.829, 14.295], [1.748, 7.058, 11.702], [4.55, 7.909, 7.62], [4.949, 1.675, 10.51], [6.599, 3.22, 8.168], [0.977, 0.293, 8.082], [2.572, 4.368, 8.301], [9.048, 3.054, 17.304], [0.124, 10.277, 9.348], [0.468, 7.778, 10.994], [7.21, 9.147, 10.708], [10.41, 6.859, 5.478], [5.326, 8.317, 12.476], [3.802, 6.824, 6.655], [7.506, 2.469, 10.458], [9.294, 2.764, 6.544], [8.249, 4.808, 9.878], [5.089, 1.95, 6.272], [5.66, 8.552, 10.925], [2.874, 4.182, 9.816], [7.906, 3.385, 9.145], [0.143, 0.865, 10.5], [3.947, 0.714, 8.173], [1.13, 6.271, 14.116], [9.305, 6.053, 7.695], [0.897, 1.656, 13.176], [6.349, 5.993, 7.65], [2.165, 0.367, 15.104], [6.183, 2.312, 11.458], [7.565, 9.588, 9.144], [6.233, 4.165, 5.713], [0.325, 9.261, 14.129], [6.339, 5.727, 6.043], [6.504, 0.295, 8.918], [4.975, 0.471, 9.418], [2.2, 6.064, 12.928], [2.498, 0.951, 6.028], [7.126, 8.416, 8.125], [6.422, 2.822, 6.581], [9.533, 4.225, 5.819], [9.808, 8.332, 11.923], [5.629, 7.238, 9.963], [-0.018, 3.859, 10.983], [4.612, 9.621, 10.261], [5.906, 7.376, 8.355], [1.362, 6.884, 20.455], [4.746, 3.28, 20.268], [8.591, 0.638, 14.735], [8.296, 7.442, 23.941], [4.66, 9.136, 20.054], [1.292, 8.697, 22.357], [1.58, 8.481, 16.222], [1.295, 0.722, 22.551], [3.044, 10.109, 22.84], [4.794, 8.697, 22.359], [5.644, 4.125, 16.64], [10.048, 6.293, 24.364], [3.044, 3.486, 24.312], [8.295, 5.97, 22.555], [10.045, 8.732, 24.313], [4.793, 3.446, 22.355], [6.541, 3.485, 24.311], [6.544, 8.735, 24.316], [3.046, 1.046, 24.365], [7.044, 7.185, 20.137], [6.392, 2.139, 19.915], [6.098, 4.796, 20.642], [3.045, 4.857, 22.84], [10.045, 10.107, 22.843], [10.106, 7.749, 20.181], [6.062, 3.567, 14.708], [10.045, 3.484, 24.31], [6.544, 1.045, 24.37], [1.295, 3.447, 22.355], [0.068, 2.221, 20.388], [4.619, 10.702, 18.755], [3.045, 6.295, 24.368], [-0.045, 5.092, 20.756], [8.294, 8.697, 22.359], [4.797, 0.721, 22.551], [1.287, 0.55, 20.264], [9.083, 5.748, 12.328], [4.794, 5.971, 22.552], [1.65, 3.474, 18.094], [6.544, 10.108, 22.845], [3.621, 7.31, 20.034], [1.296, 7.442, 23.939], [1.394, 3.766, 19.984], [2.796, 2.133, 20.072], [6.68, 8.098, 16.646], [8.294, 0.721, 22.556], [4.021, 4.722, 15.655], [4.795, 2.192, 23.939], [8.304, 8.311, 18.104], [8.294, 2.193, 23.94], [4.794, 7.442, 23.941], [6.543, 6.296, 24.365], [2.936, 9.955, 20.767], [6.29, 0.988, 18.128], [6.518, 9.846, 20.714], [10.045, 1.045, 24.366], [1.296, 2.194, 23.938], [5.399, 8.158, 18.362], [9.824, 10.356, 20.776], [5.404, 6.265, 19.313], [6.543, 4.858, 22.84], [6.477, 5.923, 17.454], [10.046, 4.858, 22.84], [6.677, 10.175, 16.588], [1.198, 5.974, 18.781], [5.103, 2.109, 16.88], [8.274, 8.901, 20.057], [1.297, 5.972, 22.548], [8.585, 1.804, 20.342], [3.041, 8.736, 24.31], [8.294, 3.446, 22.356], [4.37, 4.04, 13.661], [6.69, 1.428, 14.913], [3.082, 8.792, 13.906], [8.301, 7.852, 15.446], [8.18, 0.409, 18.944], [2.705, 1.488, 17.362], [1.607, 5.203, 16.448], [4.68, 4.34, 18.535], [9.357, 0.357, 12.589], [9.984, 1.821, 17.008], [3.013, 4.743, 20.759], [3.802, 6.392, 13.39], [1.971, 2.539, 11.118], [7.471, 2.711, 16.854], [5.331, 7.857, 15.099], [1.818, 2.918, 15.431], [9.622, 7.224, 13.854], [1.117, 10.525, 18.463], [9.734, 9.97, 16.656], [5.489, 3.65, 12.043], [8.89, 5.829, 18.925]]}, "run_times": ["melt and quench of 2 cells with the learned potential PET-MAD, 64 runs (164 atoms): 2,298 to 8,428 s each on 4 vCPUs (AMD EPYC, Intel Xeon).", "r²SCAN relaxation, 128 runs (164 atoms): 363 to 3,059 s each on 16 vCPUs (AMD EPYC, Intel Xeon).", "HSE06 single point, 4 runs (164 atoms): 1,008 to 1,417 s each on 16 vCPUs (AMD EPYC, Intel Xeon)."]}